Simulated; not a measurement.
{"formula": "RhTaO4", "space_group": "I4_1md", "property": "orbital make-up of the electronic states", "method": {"name": "r²SCAN, with Löwdin's projections of the states", "program": "our DFT code", "known_error": "In our tests on 61 crystals, our DFT code and VASP agreed within 0.05 eV on a centre and 1 point on a share nine times in ten, but another choice of orbitals often changes a share by 10 to 60% of itself, and typically moves a centre by 0.1 eV, or by 0.3 for an early metal's d and 0.7 for a metal's p."}, "notes": ["Our DFT code projects the states on free atoms' orbitals, made orthogonal by Löwdin's method, and our own script averages over energy, so counts and shares are approximate.", "A shell's centre is the mean energy of the middle 80% of its filled states, over all its element's atoms, and its marks are the means around their 10% and 90% points. Its count includes its share of the bonds, so a formally empty shell has one too.", "What a shell has below the lowest energy that is counted, as in the 2s bands of N, O and F, is left out, so its count can be short.", "Energies are from the valence-band top, and states are counted down to −12 eV. A shell may have gaps between its marks, so its centre is a mean and needn't be a level. Weight in a distant band can pull a mark far out, and the centre too.", "The shares of the highest filled and the lowest empty state are means over any states that are degenerate with them. Those within 0.3 eV can differ, since a flatter band nearby can outweigh that state.", "The rest of the states lies in shells that aren't named, such as most elements' outer s, or in no orbital, as between the atoms. Most metals' empty p shells aren't projected on, so their neighbours' counts and shares take in part of that weight.", "These states are calculated without spin–orbit coupling, which would split Ta 5d.", "The remaining notes are on the crystal's structure and ground state.", "In our tests on compounds of Rh, Ir, Pd, Pt or Au with oxygen or a halogen, the gap in r²SCAN was typically 30 to 50% narrower than HSE06's, which may itself be too wide."], "caution": "The crystal's structure or ground state is in some doubt; see the notes after the results.", "structure": {"cell": {"a": 6.681, "c": 6.031}, "sites": [["Rh", "4a", 0, 0, 0], ["Ta", "4a", 0, 0, 0.4871], ["O", "8b", 0, 0.1972, 0.7416], ["O", "8b", 0, 0.2016, 0.2599]], "relaxed_in": "r²SCAN", "starting_structure": "a calculated one from the Materials Project"}, "values": {"filled_shells": {"Rh 4d": {"electrons_per_atom": 7.2, "centre_eV": -2.75, "lower_mark_eV": -6.8, "upper_mark_eV": -0.5}, "Ta 5d": {"electrons_per_atom": 2.3, "centre_eV": -5.62, "lower_mark_eV": -7.3, "upper_mark_eV": -2.2}, "O 2p": {"electrons_per_atom": 4.9, "centre_eV": -4.65, "lower_mark_eV": -7.0, "upper_mark_eV": -2.0}}, "shares_within_0.3_eV_of_the_valence_band_top_percent": {"Rh 4d": 60, "O 2p": 36, "Ta 5d": 3, "the rest": 1}, "shares_within_0.3_eV_of_the_conduction_band_bottom_percent": {"Rh 4d": 54, "O 2p": 19, "Ta 5d": 17, "the rest": 10}, "shares_of_the_highest_filled_state_percent": {"Rh 4d": 58, "O 2p": 40, "the rest": 1}, "shares_of_the_lowest_empty_state_percent": {"Rh 4d": 48, "Ta 5d": 30, "O 2p": 13, "the rest": 8}}, "ground_state": {"method": "r²SCAN", "program": "our DFT code", "energy_above_hull_meV_per_atom": 12, "magnetic_order": "none"}, "notes_on_the_results": {"notes": ["The remaining notes are on the crystal's structure and ground state.", "The crystal lies 12 meV per atom above another structure of this formula, one from our own calculations in space group P-42_1m."]}, "run_times": {"this_property": ["Our DFT code, r²SCAN single point with density of states (12 atoms, 6×6×6 k-mesh, 13×13×13 k-mesh for the density of states): 22 s on 16 vCPUs (AMD EPYC)."]}}